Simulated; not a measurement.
{"formula": "Hf3PN6", "space_group": "Cmc2_1", "property": "band gap", "method": {"name": "HSE06, without phonons or spin–orbit coupling", "program": "dft", "known_error": "In our tests HSE06 closed several narrow gaps, of up to 0.3 eV, and an optical one of 0.75 eV. A zero can also be false where the real crystal has a lower symmetry."}, "notes": ["The calculation keeps the crystal's symmetry, so it could miss a gap that needs orbitals or charges to order, or atoms to pair."], "structure": {"cell": {"a": 8.611, "b": 10.758, "c": 4.886}, "sites": [["Hf", "4a", 0, 0.1068, 0], ["Hf", "8b", 0.187, 0.392, 0.0475], ["P", "4a", 0, 0.3035, 0.5927], ["N", "4a", 0, 0.2891, 0.2629], ["N", "4a", 0, 0.4467, 0.7186], ["N", "8b", 0.1514, 0.2392, 0.7415], ["N", "8b", 0.1604, 0.0121, 0.2845]], "relaxed_in": "r²SCAN", "starting_structure": "a calculated one from the Alexandria database"}, "values": {"band_gap_eV": 0.0}, "ground_state": {"method": "r²SCAN", "program": "dft", "energy_above_hull_meV_per_atom": 74, "band_gap_eV": 0.0, "band_gap_with_spin_orbit_eV": 0.0, "magnetic_order": "none"}, "run_times": {"this_property": ["HSE06 single point with band energies (20 atoms, 64 k-points, bands at 6 k-points): 3.6 min on 16 vCPUs (AMD EPYC)."]}}